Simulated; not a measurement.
{"formula": "Pb5(PO4)3I", "space_group": "P6_3/m", "property": "Bader charges", "method": {"name": "r²SCAN, with Bader's analysis of the density", "program": "our DFT code", "known_error": "In our tests on over 100 crystals, our DFT code's and VASP's mean charges of an element differed by 0.01 e in the median, and by about 0.3 e at most, in perchlorates, where our DFT code's match a calculation with all the electrons."}, "notes": ["Sites are numbered by element in the order of the structure's list, and are given only where an element's atoms differ by 0.05 e or more.", "A Bader charge is not an oxidation state: in a salt it's usually smaller, and in an alloy it also counts how the atoms share the space.", "Our own script averages the atoms' charges, and gives any maximum of the density on a bond between two like atoms of a non-metal or metalloid to those atoms.", "The values leave out spin–orbit coupling.", "The remaining notes are on the crystal's structure and ground state.", "The gap in r²SCAN is typically 20 to 30% too narrow, by our tests.", "With spin–orbit coupling a gap in r²SCAN is usually too narrow, so it needn't be nearer the real one than the gap without."], "caution": "The crystal's structure or ground state is in some doubt; see the notes after the results.", "structure": {"cell": {"a": 10.301, "c": 7.357}, "sites": [["Pb", "4f", "1/3", "2/3", 0.0069], ["Pb", "6h", 0.2766, 0.0157, 0.25], ["P", "6h", 0.4186, 0.3746, 0.25], ["O", "6h", 0.1236, 0.6345, 0.25], ["O", "6h", 0.5411, 0.1367, 0.25], ["O", "12i", 0.0967, 0.3692, 0.5801], ["I", "2b", 0, 0, 0]], "relaxed_in": "r²SCAN", "starting_structure": "a calculated one from the Materials Project"}, "values": {"mean_charges_e": {"Pb": 1.48, "P": 3.84, "O": -1.53, "I": -0.54}, "charges_of_unlike_sites_e": {"Pb1": 1.53, "Pb2": 1.45, "O1": -1.56, "O2": -1.5, "O3": -1.54}, "mean_basin_volumes_Å3": {"Pb": 21.7, "P": 2.9, "O": 15.4, "I": 36.0}}, "ground_state": {"method": "r²SCAN", "program": "our DFT code", "energy_above_hull_meV_per_atom": 19, "magnetic_order": "none"}, "notes_on_the_results": {"notes": ["The remaining notes are on the crystal's structure and ground state.", "The ground state's band edges weren't searched for again with spin–orbit coupling, so its gap with that may be too wide."]}, "run_times": {"this_property": ["Our DFT code, r²SCAN single point with Bader charges (42 atoms, 80 k-points): 34 s on 16 vCPUs (AMD EPYC)."]}}